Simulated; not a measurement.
{"formula": "Bi2CdO4", "space_group": "I4_1/amd", "property": "refractive index and optical absorption", "method": {"name": "r²SCAN by independent particles, moved to HSE06's gap, without excitons, local fields, phonons or spin–orbit coupling", "program": "dft", "known_error": "In our tests on 54 crystals with direct gaps over 1.2 eV, it missed the refractive index measured below the gap by 3% on average, while Abbe numbers were about a quarter too high, and absorption near the edge was often only half the measured."}, "notes": ["If p, d or f levels of Bi form a band edge, spin–orbit coupling mixes them, which can brighten a weak or forbidden transition, though not one that parity forbids.", "Coordinates of k are in the reciprocal axes of the conventional cell."], "caution": "Some of these results are doubtful; see the notes after them.", "values": {"refractive_index_at_long_wavelengths": 2.15, "electronic_permittivity": 4.61, "refractive_index_at_589_nm": 2.23, "refractive_index_at_589_nm_by_polarisation": {"across c": 2.22, "along c": 2.24}, "birefringence_at_long_wavelengths": 0.021, "birefringence_at_589_nm": 0.026, "abbe_number": 20, "onset_of_direct_absorption_at_1_per_μm_eV": 4.19, "onset_above_band_gap_eV": 0.12, "onset_of_direct_absorption_at_10_per_μm_eV": 4.48, "direct_absorption_at_589_nm_per_μm": 0, "efficiency_of_an_ideal_solar_cell_0.5_μm_thick_by_direct_absorption_percent": 0.0}, "structure": {"origin_choice": 2, "cell": {"a": 14.577, "c": 9.331}, "sites": [["Bi", "16g", 0.1581, 0.4081, 0.875], ["Bi", "16h", 0, 0.1107, 0.2231], ["Cd", "16f", 0.3907, 0, 0], ["O", "16g", 0.3945, 0.6445, 0.875], ["O", "16h", 0, 0.0178, 0.6848], ["O", "32i", 0.1559, 0.052, 0.1179]], "relaxed_in": "r²SCAN", "starting_structure": "a measured one from the Crystallography Open Database"}, "ground_state": {"method": "r²SCAN", "program": "dft", "energy_above_hull_meV_per_atom": 0, "magnetic_order": "none"}, "notes_on_the_results": {"notes": ["Every transition is moved up by 0.78 eV, which makes the least direct gap 4.11 eV, as in HSE06. The band gap in HSE06 is 4.07 eV, and without phonons nothing is absorbed between the two.", "The transition across r²SCAN's least direct gap, at a point near k = (0, 0, 0.16), is forbidden or nearly so: its Kane energy 2|p|²/m is under 0.01 eV. The first transition at that point whose mean Kane energy is 1 eV or more lies 0.70 eV higher.", "The polarisations' onsets lie close together: their spread, from where one reaches 1 per μm to where all do, is 0.02 eV.", "Up to 11 eV, the mean ε₂, smoothed by 0.1 eV, has peaks of 6.9 at 5.5 eV and 6.6 at 6.2 eV.", "Spin–orbit coupling, which is left out, narrows the least direct gap by 0.09 eV, and may move the onsets by as much.", "The onsets share the error of HSE06's gap. In our tests on crystals other than halides to which it gave 4 to 6 eV, HSE06 missed 14 measured band gaps by 0.4 eV on average, nearly always too narrow, and 28 edges of absorption by as much, either way.", "The remaining notes are on the crystal's structure and ground state.", "Without spin–orbit coupling, a wide gap in r²SCAN of an oxide of Bi is typically within about 10% of the measured edge of absorption."]}, "run_times": {"this_property": ["HSE06 single point with band energies (56 atoms, 2×2×2 k-mesh, bands at 4 k-points): 44 s on 32 vCPUs (AMD EPYC).", "r²SCAN single point with independent-particle optics (56 atoms, 3×3×3 k-mesh, 492 bands, k·p interpolation between the k-points): 2.1 min on 16 vCPUs (Intel Xeon).", "r²SCAN single point with independent-particle optics (56 atoms, 3×3×3 k-mesh, 1 k-point for the optics, 95 empty bands): 47 s on 16 vCPUs (Intel Xeon).", "Together these used 70 vCPU-minutes."]}}